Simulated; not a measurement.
{"formula": "CeHIBr", "space_group": "P-3m1", "property": "Bader charges", "method": {"name": "r²SCAN+rVV10, with Bader's analysis of the density", "program": "our DFT code", "known_error": "In our tests on over 100 crystals, our DFT code's and VASP's mean charges of an element differed by 0.01 e in the median, and by about 0.3 e at most, in perchlorates, where our DFT code's match a calculation with all the electrons."}, "notes": ["A Bader charge is not an oxidation state: in a salt it's usually smaller, and in an alloy it also counts how the atoms share the space.", "Our own script averages the atoms' charges, and gives any maximum of the density on a bond between two like atoms of a non-metal or metalloid to those atoms.", "The values leave out spin–orbit coupling.", "The remaining notes are on the crystal's structure and ground state.", "r²SCAN leaves the 4f electron of trivalent Ce at the Fermi level, which can make an insulator a metal. A partly filled 4f shell has several states in r²SCAN, and a calculation can end in one that is up to 0.1 eV per atom above the lowest.", "r²SCAN+rVV10 can choose the wrong magnetic order, or give one to a crystal that really has none."], "caution": "The crystal's structure or ground state is in some doubt; see the notes after the results.", "values": {"mean_charges_e": {"Ce": 1.84, "H": -0.6, "I": -0.58, "Br": -0.66}, "mean_basin_volumes_Å3": {"Ce": 19.8, "H": 8.5, "I": 42.7, "Br": 36.0}}, "structure": {"cell": {"a": 4.101, "c": 14.719}, "sites": [["Ce", "2c", 0, 0, 0.2336], ["H", "2d", "1/3", "2/3", 0.2361], ["I", "2d", "1/3", "2/3", 0.6171], ["Br", "2d", "1/3", "2/3", 0.8958]], "relaxed_in": "r²SCAN+rVV10", "starting_structure": "a calculated one from the Open Quantum Materials Database"}, "ground_state": {"method": "r²SCAN+rVV10", "program": "our DFT code", "energy_above_hull_meV_per_atom": 0, "magnetic_order": "ferromagnetic", "kind_of_order_is_decided_in_this_method": false}, "notes_on_the_results": {"notes": ["The remaining notes are on the crystal's structure and ground state.", "The magnetic order is undecided, since the lowest states are too close to rank with confidence.", "Beside the open 4f shell of trivalent Ce, the gap in r²SCAN+rVV10 usually opens at the 4f levels, and one of this size was typically a third of HSE06's in our tests."]}, "run_times": {"this_property": ["Our DFT code, r²SCAN+rVV10 single point with Bader charges, with its SCF unconverged (32 atoms, 72 k-points, spin-polarised): 8.3 min on 16 vCPUs (AMD EPYC).", "Our DFT code, r²SCAN+rVV10 single point with Bader charges (32 atoms, 72 k-points, spin-polarised): 63 min on 32 vCPUs (Intel Xeon).", "Together these used 36 vCPU-hours."]}}